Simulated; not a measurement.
{"step": "Pt(Cp)* → Pt(cyclo[CCHCHCHCH])* + H*", "abbreviations": {"Cp": "cyclopentadienyl, C5H5"}, "face": "PtSi(011)", "about": "Part of a network of reactions for the thermal atomic layer deposition of PtSi on itself. The slab was cut from the crystal at rev-vdW-DF2's lattice (a = 5.657, b = 3.626, c = 5.967 Å), and is 8.2 Å thick, with its lowest 50% of atoms held and Si outermost. In rev-vdW-DF2 it had the lowest surface energy of 37 endings of 9 low-index faces that aren't polar, each in its smallest cell, at chemical potentials midway between those of the film's equilibria with its two neighbouring solids. In rev-vdW-DF2's tests of this slab with Cl, CO and an adatom, a finer k-mesh than the energies' moved an energy of adsorption by up to 0.02 eV (1.4%), and more held layers by 0.11 eV (9.7%), where the percentages are of those energies' mean size.", "method": "Plane-wave PAW DFT in our DFT code. rev-vdW-DF2 made the structures and vibrations, from starts that learned potentials proposed, and r²SCAN+rVV10, optB88-vdW and RPBE are single points on those structures. optB88-vdW is close kin to rev-vdW-DF2, so their agreement shows little, and RPBE has no dispersion, so it binds large fragments too weakly. A star marks what is adsorbed. Each fragment is alone in its cell on a clean face, where a film that grows is crowded and rough. Energies are electronic, with no zero-point energy unless they say so. The slab is Pt48Si48, with its lowest 48 atoms held, in a cell of 1.58 nm² by 25 Å, with a dipole correction. Its k-mesh is 2×2 shifted for structures and 2×2 shifted for energies, which are extrapolated from a Gaussian smearing of 0.2 eV. Each energy had a search for lower electronic states. rev-vdW-DF2's also tested for a magnet, and the other methods have spin only where it found one. Wavenumbers are with the slab held still, so by the reduced mass the stretch of a bond to one of its atoms is too low, by up to about half where that atom is much the lighter. Reactants and products are each at their lowest found, and apart, from runs that aren't among those timed here. Atoms count as bonded within 1.22 times the sum of their covalent radii plus 0.1 Å, and hollows of different stacking aren't told apart.", "search": "The learned potential PET-MAD began 18 scans and 40 guesses with the bonds half made, and refined the lowest, which it also tried at 24 other places. Another learned potential climbed from 32 copies of the lowest tops. DFT tried 3 of the lowest paths, and a lower one may exist. Moves between sites and conformers are taken to be faster than the step. One calculator jumped between all these structures, which is the likely cause of any warning on its trajectory's energy.", "known_errors": ["Against 15 barriers of small molecules on Ru, Rh, Ir and NiAl, derived from measurements (three are those of functionals that match molecular beams, one of them RPBE), the mean absolute error was 0.41 eV (46% of the mean size) in rev-vdW-DF2, 0.50 (55%) in r²SCAN+rVV10, 0.35 (39%) in optB88-vdW and 0.16 (18%) in RPBE. On average rev-vdW-DF2 put the 7 from the gas 0.56 eV (77%) too low, the 5 splittings on the surface 0.29 eV (31%) too low and the 3 recombinations 0.28 eV (22%) too high. In rev-vdW-DF2, 29 differences between them of over 0.2 eV (0.87 on average) were 58% off, and 86% had the right sign. So rev-vdW-DF2 missed our pass mark (0.2 eV and 25%, with differences under 50% off and 85% right in sign). RPBE met it. Trends between faces are barely tested. No measured case had a halogen, a precursor or a large ligand, or was on Mo or a silicide.", "In all 26 whole reactions that were checked against tabulated enthalpies (of metal halides, carbonyls and RuO₄), all four methods put the way from the gaseous precursor to the film too far uphill, by a mean 1.6 to 1.9 eV a molecule (47% to 57% of the mean size). Their spread doesn't show this error, and how it's shared among the steps is unknown.", "A random 162 steps were searched again on PET-MAD alone, about three times as hard and from another seed. In rev-vdW-DF2 its top was over 0.1 eV lower (about 14% of a typical barrier) in 24, and that much higher in 11. Only 10 of the lower ones were converged saddles that lead to the products, and those were at most 0.5 eV lower.", "As a test of the program alone, VASP made r²SCAN+rVV10 single points on the same structures for 1099 steps of smaller fragments without spin. Its barriers differed from our DFT code's by a mean 0.004 eV (0.6% of their mean size), and by at most 0.03."], "outcome": "The top is a saddle that was converged on DFT's forces, with a negative curvature along its mode. DFT relaxations from its two sides gave the structures before and after it. Those could stop at 0.05 eV/Å, so either may be a shelf and no true minimum.", "top_above_the_reactants_eV": {"rev-vdW-DF2": 0.84, "r²SCAN+rVV10": 0.82, "optB88-vdW": 0.87, "RPBE": 0.82, "range": "0.05 eV, 6% of their mean size (0.05 eV without RPBE)"}, "reaction_energy_eV": {"rev-vdW-DF2": -0.23, "r²SCAN+rVV10": -0.39, "optB88-vdW": -0.26, "RPBE": -0.18, "range": "0.21 eV, 79% of their mean size (0.16 eV without RPBE)", "signs": "agree"}, "rates": {"about": "By transition-state theory, at kT/h over the highest in free energy of the top and the two sides, with no tunnelling, diffusion or count of equivalent paths. Where two fragments meet, a constant is per site, and is to be multiplied by both coverages. The adsorbate's atoms vibrate harmonically on a rigid slab, with imaginary modes and those under 50 cm⁻¹ raised to that, which understates the entropy of what is loosely bound.", "°C": [200, 300, 400], "forward": {"rev-vdW-DF2_zero_point_change_to_the_top_eV": -0.15, "rev-vdW-DF2_prefactor_over_the_top_at_300_°C_per_s": "1.7e+13", "log10_rate_constant_per_s": {"rev-vdW-DF2": [5.8, 7.2, 8.2], "r²SCAN+rVV10": [6.0, 7.4, 8.3], "optB88-vdW": [5.5, 7.0, 8.0], "RPBE": [6.0, 7.4, 8.3], "range": [0.5, 0.4, 0.3], "range_without_RPBE": [0.5, 0.4, 0.3]}}, "backward": {"rev-vdW-DF2_zero_point_change_to_the_top_eV": -0.06, "rev-vdW-DF2_prefactor_over_the_top_at_300_°C_per_s": "1.1e+13", "log10_rate_constant_per_s": {"rev-vdW-DF2": [2.2, 4.2, 5.5], "r²SCAN+rVV10": [0.7, 2.9, 4.5], "optB88-vdW": [1.7, 3.7, 5.1], "RPBE": [2.9, 4.7, 6.0], "range": [2.2, 1.8, 1.5], "range_without_RPBE": [1.5, 1.3, 1.0]}}}, "in_rev-vdW-DF2": {"apart": {"Pt(Cp)*": "Pt to 4 Pt and 2 Si; C to 1 Si (×2)", "Pt(cyclo[CCHCHCHCH])*": "Pt to 3 Pt and 2 Si; C to 1 Si (×2)", "H*": "H to 1 Si"}, "along_the_path": {"before": {"eV_against_the_top_on_the_structures_mesh": -0.39, "parting_C6–H7_Å": 1.12, "bonded": "Pt to 3 Pt and 2 Si; C to 1 Si (×2)"}, "top": {"eV_against_the_top_on_the_structures_mesh": 0.0, "parting_C6–H7_Å": 1.58, "bonded": "Pt to 2 Pt and 2 Si; C to 1 Si (×2)"}, "after": {"eV_against_the_top_on_the_structures_mesh": -0.46, "parting_C6–H7_Å": 2.63, "bonded": "Pt to 2 Pt and 2 Si; C to 1 Si (×2); C to 1 Pt"}}, "at_the_top": {"bonds_to_the_slab_Å": {"Pt1–Si(s)": [2.35, 2.79], "Pt1–Pt(s)": [2.74, 2.8], "C4–Si(s)": [1.97], "C8–Si(s)": [1.99]}, "own_bonds_Å": {"C2–C4": 1.49, "Pt1–C6": 2.06, "C4–C6": 1.52, "Pt1–H7": 1.67, "C6–C8": 1.52, "C2–C10": 1.35, "C8–C10": 1.49}, "bader_charge_e": -1.36, "bader_charges_e": {"Pt1": -0.29, "C2": -0.03, "C4": -0.54, "C6": -0.16, "C8": -0.51, "C10": -0.04}, "work_function_eV": {"clean": 5.07, "with_it": 4.7}, "d_band_centre_of_the_bonded_atoms_when_clean_eV": -3.4, "largest_move_of_a_slab_atom_Å": 0.18, "wavenumbers_cm-1": "867i 51 100 107 130 164 248 279 319 338 539 623 636 735 751 780 897 904 908 961 974 997 1059 1089 1186 1225 1311 1552 1805 2979 2991 3102 3122", "structure_Å": "Pt1 0.00 0.00 0.83; C2 3.73 -1.51 2.54; H3 4.33 -2.30 3.00; C4 2.48 -1.79 1.78; H5 1.76 -2.48 2.23; C6 1.92 -0.41 1.44; H7 0.63 -0.26 2.35; C8 3.03 0.58 1.74; H9 2.70 1.55 2.13; C10 4.03 -0.20 2.54; H11 4.91 0.25 2.99; Si(s) -0.44 -0.56 -1.87; Pt(s) -0.19 1.83 -1.29; Pt(s) 1.93 -0.34 -1.09; Si(s) -2.17 0.59 0.13; Si(s) 2.76 -2.43 -0.06; Si(s) 3.84 0.89 -0.05"}}, "run_times": ["a search for a fragment's poses with the learned potential PET-MAD (107 atoms): 737 s on 16 vCPUs (AMD EPYC).", "a search for a step's saddles with the learned potential PET-MAD (107 atoms): 1,178 s on 16 vCPUs (Intel Xeon).", "rev-vdW-DF2 search for a saddle and its ends in our DFT code, with the learned potential PET-MAD choosing the steps, 2 runs (107 atoms): 691 to 1,860 s each on 16 vCPUs (AMD EPYC, Intel Xeon).", "rev-vdW-DF2 relaxation of a slab in our DFT code (96 atoms): 43 s on 16 vCPUs (AMD EPYC).", "rev-vdW-DF2 single point on a slab in our DFT code, with a search for lower electronic states, 3 runs (96 to 107 atoms): 25 to 414 s each on 16 vCPUs (AMD EPYC, Intel Xeon).", "r²SCAN+rVV10 single point on a slab in our DFT code, with a search for lower electronic states, 2 runs (96 to 107 atoms): 137 s each on 16 vCPUs (AMD EPYC).", "optB88-vdW single point on a slab in our DFT code, with a search for lower electronic states, 2 runs (96 to 107 atoms): 42 to 69 s each on 16 vCPUs (AMD EPYC, Intel Xeon).", "RPBE single point on a slab in our DFT code, with a search for lower electronic states, 2 runs (96 to 107 atoms): 25 to 126 s each on 16 vCPUs (AMD EPYC, Intel Xeon).", "searches for saddles and their ends with a learned potential, and not DFT (107 atoms): 27 s on one shared H100.", "rev-vdW-DF2 force constants of an adsorbate by finite differences in our DFT code, 2 runs (107 atoms): 686 to 910 s each on 16 vCPUs (AMD EPYC, Intel Xeon)."]}